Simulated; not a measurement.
{"series": "Capture at the (0/-1) level of O_i in 4H-SiC, alone and with a neighbouring defect", "what_changes": "the neighbour", "about": "These values are gathered from the members' own records, and the series may have further members that aren't given here. A pair of members is compared in the methods that have both. The methods disagree on it if two put it in opposite orders, each by more than any stated margin, and it's otherwise too close to tell if one is within that margin. Signs are counted likewise. A percentage is null where the mean size is within the margin. Agreement between methods doesn't show that they're right.", "quantities": [{"quantity": "the level above the valence band, in eV", "methods_and_checks": ["DFT, in supercells of 120 to 224 sites, with the screened hybrid HSE06, r²SCAN with 1/ε∞ of exact exchange (DD-r²SCAN), the middle-range hybrid HISS and plain r²SCAN. Each has its own band edges and its own curves, along the line between the two charges' minima. A small v is a vacancy. HSE06's levels passed their lab check, missing 55 measured ones, mostly in Si, Ge and GaN, by 0.13 eV on average (10% of the gap), while HISS's and r²SCAN's failed it. HSE06's differences within a host missed by 0.14 eV, nearly their own mean size, its only three in oxides were about 0.4 eV too shallow, and no gate oxide or silicon nitride was checked."], "members": [{"member": "v_Si–O_i", "note": "It lies on the hexagonal site of Si. Its own record has further notes. The search for starts, in HSE06 or r²SCAN, met a state well under its own lowest v_Si–O_i(0), at this charge or another, in which the host had rearranged further or another defect had formed. That state wasn't taken as a start.", "HSE06": 2.02, "DD-r²SCAN": 2.22, "HISS": 2.44, "r²SCAN": 1.67}, {"member": "B_Si–O_i", "note": "It lies on the hexagonal site of Si.", "HSE06": 1.02, "DD-r²SCAN": 1.31, "HISS": 1.49, "r²SCAN": 0.76}, {"member": "N_i–O_i", "note": "0 is never the stable charge.", "HSE06": 1.28, "DD-r²SCAN": 1.42, "HISS": 1.47, "r²SCAN": 0.97}, {"member": "F_i–O_i", "note": "0 is never the stable charge.", "HSE06": 0.72, "DD-r²SCAN": 0.92, "HISS": 1.04}, {"member": "Mg_Si–O_i", "note": "It lies on the quasi-cubic site of Si. Its own record has further notes.", "HSE06": 0.96, "DD-r²SCAN": 0.97, "HISS": 1.04}, {"member": "Al_Si–O_i", "note": "It lies on the quasi-cubic site of Si. Its own record has further notes.", "HSE06": 1.47, "DD-r²SCAN": 1.66, "HISS": 1.82, "r²SCAN": 1.13}, {"member": "P_C–O_i", "note": "It lies on the quasi-cubic site of C. 0 is never the stable charge. Its own record has further notes. At the charge 0 the two parts aren't bonded to each other, but lie on opposite sides of one Si. At the charge -1 the two parts aren't bonded to each other, but lie on opposite sides of one Si.", "HSE06": 0.9}, {"member": "Cl_C–O_i", "note": "It lies on the quasi-cubic site of C. It's outside the gap in r²SCAN.", "HSE06": 3.05, "DD-r²SCAN": 3.25, "r²SCAN": 2.63}, {"member": "Sc_Si–O_i", "note": "It lies on the quasi-cubic site of Si."}]}, {"quantity": "the mean of the two charges' relaxation energies, in eV"}, {"quantity": "the classical barrier to capturing an electron, in eV, where the level is in the gap and the curves give one under 2.5", "methods_and_checks": ["DFT, in supercells of 120 to 224 sites, with the screened hybrid HSE06, r²SCAN with 1/ε∞ of exact exchange (DD-r²SCAN), the middle-range hybrid HISS and plain r²SCAN. Each has its own band edges and its own curves, along the line between the two charges' minima. A small v is a vacancy. These missed their lab check: half of 16 in HSE06 were 0.12 to 2.3 eV where the measured activation energy is under 0.09, so a high one doesn't show that the real capture is slow."], "members": [{"member": "v_Si–O_i", "note": "It lies on the hexagonal site of Si. Its own record has further notes. HSE06's is 0.3 to 0.5, by where the extension begins. DD-r²SCAN's and HISS's rest on an extended curve. In HSE06, DD-r²SCAN and HISS v_Si–O_i(-1) changes its electronic state on the way to the conduction band, probably as its remaining hole hops to the carrier's atom."}, {"member": "B_Si–O_i", "note": "It lies on the hexagonal site of Si."}, {"member": "N_i–O_i", "note": "0 is never the stable charge."}, {"member": "F_i–O_i", "note": "0 is never the stable charge."}, {"member": "Mg_Si–O_i", "note": "It lies on the quasi-cubic site of Si. Its own record has further notes. DD-r²SCAN's rests on an extended curve."}, {"member": "Al_Si–O_i", "note": "It lies on the quasi-cubic site of Si. Its own record has further notes."}, {"member": "P_C–O_i", "note": "It lies on the quasi-cubic site of C. 0 is never the stable charge. Its own record has further notes. At the charge 0 the two parts aren't bonded to each other, but lie on opposite sides of one Si. At the charge -1 the two parts aren't bonded to each other, but lie on opposite sides of one Si. HSE06's and r²SCAN's rest on an extended curve."}, {"member": "Cl_C–O_i", "note": "It lies on the quasi-cubic site of C.", "HSE06": 0.05, "DD-r²SCAN": 0.01}, {"member": "Sc_Si–O_i", "note": "It lies on the quasi-cubic site of Si."}]}, {"quantity": "the classical barrier to capturing a hole, in eV, where the level is in the gap and the curves give one under 2.5", "methods_and_checks": ["DFT, in supercells of 120 to 224 sites, with the screened hybrid HSE06, r²SCAN with 1/ε∞ of exact exchange (DD-r²SCAN), the middle-range hybrid HISS and plain r²SCAN. Each has its own band edges and its own curves, along the line between the two charges' minima. A small v is a vacancy. These missed their lab check: half of 16 in HSE06 were 0.12 to 2.3 eV where the measured activation energy is under 0.09, so a high one doesn't show that the real capture is slow."], "members": [{"member": "v_Si–O_i", "note": "It lies on the hexagonal site of Si. Its own record has further notes. HSE06's, HISS's and r²SCAN's rest on an extended curve."}, {"member": "B_Si–O_i", "note": "It lies on the hexagonal site of Si. HSE06's, DD-r²SCAN's, HISS's and r²SCAN's rest on an extended curve.", "HSE06": 0.02, "DD-r²SCAN": 0.0, "HISS": 0.01, "r²SCAN": 0.08}, {"member": "N_i–O_i", "note": "0 is never the stable charge. HSE06's, DD-r²SCAN's, HISS's and r²SCAN's rest on an extended curve."}, {"member": "F_i–O_i", "note": "0 is never the stable charge. HSE06's, DD-r²SCAN's, HISS's and r²SCAN's rest on an extended curve.", "HSE06": 0.02, "DD-r²SCAN": 0.0, "HISS": 0.01}, {"member": "Mg_Si–O_i", "note": "It lies on the quasi-cubic site of Si. Its own record has further notes."}, {"member": "Al_Si–O_i", "note": "It lies on the quasi-cubic site of Si. Its own record has further notes. HSE06's is 0.2 to 0.4, by where the extension begins. r²SCAN's rests on an extended curve."}, {"member": "P_C–O_i", "note": "It lies on the quasi-cubic site of C. 0 is never the stable charge. Its own record has further notes. At the charge 0 the two parts aren't bonded to each other, but lie on opposite sides of one Si. At the charge -1 the two parts aren't bonded to each other, but lie on opposite sides of one Si. HSE06's and r²SCAN's rest on an extended curve.", "HSE06": 0.06, "r²SCAN": 0.01}, {"member": "Cl_C–O_i", "note": "It lies on the quasi-cubic site of C. HSE06's is over 2.5."}, {"member": "Sc_Si–O_i", "note": "It lies on the quasi-cubic site of Si. HSE06's, DD-r²SCAN's, HISS's and r²SCAN's rest on an extended curve."}]}]}